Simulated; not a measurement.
{"formula": "AlV3O6", "space_group": "C2", "property": "relaxed structure and formation energy", "method": {"name": "r²SCAN+U (U = 1 eV on V)", "program": "dft", "known_error": "On oxides and halides with a U in our tests, it missed measured formation enthalpies by 0.03 eV per atom and volumes by 1% on average. Its competing phases and elements may have used any of our builds. Put on one zero, their energies agreed within 0.13 meV per atom in nine of ten, but about one magnetic run in fifty ended in another state."}, "notes": ["A learned potential took the relaxation's first steps, and DFT finished it. No distortion of lower symmetry was looked for, except any that an order of spins or orbitals brings, so the crystal may be unstable against one.", "The hull is built from a list of measured and predicted phases of these elements, in the same method. Most of those were relaxed by a learned potential and then loosely by DFT, which in a few left the potential's cell as it was.", "The energies of the metals with a U, and of O₂, F₂ and Cl₂, each have a shift that is fitted to measured formation enthalpies.", "A label such as Al1 counts that element's sites, in the structure's order.", "The formation energy is relative to fcc Al, V's fitted energy and O₂'s fitted energy.", "In our tests on oxides, the gap in r²SCAN with a U missed measured ones by 0.5 eV on average, and was about as often too wide as too narrow.", "r²SCAN+U can choose the wrong magnetic order, or give one to a crystal that really has none.", "With a U, an order of the d orbitals can distort a crystal far more than it really does."], "caution": "Some of these results are doubtful; see the notes after them.", "structure": {"cell": {"a": 10.132, "b": 5.845, "c": 14.361, "beta": 90.18}, "sites": [["Al", "4c", 0.0012, 0, 0.1281], ["Al", "4c", 0.1672, 0.4923, 0.4546], ["V", "2a", 0, 0.4973, 0], ["V", "2b", 0, 0.9888, 0.5], ["V", "4c", 0.0867, 0.2508, 0.667], ["V", "4c", 0.0886, 0.7361, 0.669], ["V", "4c", 0.1656, 0.5052, 0.8279], ["V", "4c", 0.1663, 0.9923, 0.3325], ["V", "4c", 0.2499, 0.2486, 0.9987], ["O", "4c", 0.0024, 0.995, 0.253], ["O", "4c", 0.0146, 0.4923, 0.7398], ["O", "4c", 0.0783, 0.7428, 0.4186], ["O", "4c", 0.08, 0.2369, 0.4182], ["O", "4c", 0.0828, 0.747, 0.9138], ["O", "4c", 0.0837, 0.2503, 0.9138], ["O", "4c", 0.1654, 0.9929, 0.5846], ["O", "4c", 0.1668, 0.4974, 0.063], ["O", "4c", 0.1674, 0.999, 0.0848], ["O", "4c", 0.1735, 0.4935, 0.5792], ["O", "4c", 0.2416, 0.2765, 0.7409], ["O", "4c", 0.2425, 0.724, 0.7434]], "relaxed_in": "r²SCAN+U (U = 1 eV on V)", "before_relaxation": {"source": "a calculated one from the Materials Project", "space_group": "P-3m1", "cell": {"a": 5.95, "c": 14.686}, "sites": [["Al", "2c", 0, 0, 0.3713], ["Al", "2d", "1/3", "2/3", 0.0442], ["V", "1a", 0, 0, 0], ["V", "2d", "1/3", "2/3", 0.672], ["V", "3f", 0.5, 0, 0.5], ["V", "6i", 0.1707, 0.8293, 0.8313], ["O", "2c", 0, 0, 0.2478], ["O", "2d", "1/3", "2/3", 0.4367], ["O", "2d", "1/3", "2/3", 0.9219], ["O", "6i", 0.1631, 0.8369, 0.0826], ["O", "6i", 0.1684, 0.8316, 0.5863], ["O", "6i", 0.4815, 0.5185, 0.7586]]}}, "values": {"formation_energy_eV_per_atom": -2.661, "energy_above_hull_meV_per_atom": 76, "band_gap_eV": 0.19, "density_g_per_cm3": 4.31, "volume_Å3_per_atom": 10.63, "magnetic_order": "ferrimagnetic", "kind_of_order_is_decided_in_this_method": false, "net_moment_μB_per_formula_unit": 2.0, "dimensions_of_bonding": 3, "is_polar": true, "nearest_neighbours_Å": {"Al–O": 1.79, "V–O": 1.89}, "neighbours": {"Al1 and Al2": "4 O at 1.79 to 1.81 Å [AlO₄ tetrahedron, angles 106 to 113°]", "V1, V2, V3, V4, V5, V6 and V7": "6 O at 1.89 to 2.11 Å [VO₆ octahedron, uneven bonds, angles 83 to 96°]", "O1, O3, O4, O5, O6, O7, O9 and O10": "1 Al at 1.79 to 1.81 Å and 3 V at 2.01 to 2.11 Å", "O2, O8, O11 and O12": "3 V at 1.89 to 1.99 Å"}, "shortest_distances_of_other_pairs_Å": {"V–V": 2.76, "Al–V": 3.37, "Al–Al": 3.61}, "lowest_mixture_of_other_formulas": [{"formula": "V2O3", "space_group": "C2/c", "share_of_atoms": 0.75, "formation_energy_eV_per_atom": -2.517, "structure_is_from": "the Materials Project"}, {"formula": "Al2O3", "space_group": "R-3c", "share_of_atoms": 0.25, "formation_energy_eV_per_atom": -3.397, "structure_is_from": "the Materials Project"}], "energy_above_that_mixture_meV_per_atom": 76}, "notes_on_the_results": {"notes": ["The crystal's relaxation began in space group P-3m1 with 40 atoms in the primitive cell, and didn't keep that symmetry.", "Through its 4 O, each Al shares corners with 12 V. Through its 6 O, each V shares edges with 6 V, and corners with 3 to 6 Al.", "No other structure of this formula was found to lie lower.", "The magnetic order is undecided, since the lowest states are too close to rank with confidence.", "The gap depends on the order: in r²SCAN+U and on the same k-points, another state, with a net moment of 1.0 μB per formula unit, has a gap that is 0.06 eV wider.", "Occupations of the d shells' natural orbitals, out of 1 for each spin, with U = 1 eV on V: V2, majority 0.98, 0.97, 0.32, 0.25, 0.21 and minority 0.21, 0.19, 0.09, 0.07 × 2; V5, majority 0.98, 0.91, 0.27, 0.24, 0.16 and minority 0.23, 0.22, 0.11, 0.09 × 2; V7, majority 0.98, 0.95, 0.29, 0.21, 0.20 and minority 0.24, 0.18, 0.11, 0.08, 0.07; V1, majority 0.98, 0.95, 0.30, 0.21, 0.20 and minority 0.24, 0.18, 0.11, 0.09, 0.07. Other sites are left out.", "The electrons with a U may settle in several states, and this is the lowest that a search found in this cell. The orbitals with a U have less symmetry than the starting structure, and the atoms were free to follow.", "Whether the band gap is direct is left open, since the calculated cell is nearly 3 copies of a smaller one, whose bands it folds together."]}, "run_times": {"relaxation_and_ground_state": ["The learned potential PET-OMat, first guess at the structure, which DFT may not use (40 atoms): 8 s on 4 vCPUs (Intel Xeon).", "r²SCAN+U single point, 3 runs (40 atoms, 36 k-points, spin-polarised): 2.0 to 3.3 min each on 4 vCPUs (Intel Xeon), summing to 7.7 min.", "r²SCAN+U search for the lowest filling of the orbitals, 3 runs (40 atoms, 9 k-points, spin-polarised, light settings): 11 to 45 min each on 4 vCPUs, summing to 89 min.", "r²SCAN+U search for the lowest filling of the orbitals (40 atoms, 9 k-points, spin-polarised, light settings): 4 s on one H100 GPU.", "r²SCAN+U single point, 12 runs (40 atoms, spin-polarised): from 18 s (16 k-points, light settings) to 8.9 min (36 k-points) on 4 vCPUs, summing to 40 min.", "r²SCAN+U single point, 96 runs: from 11 s (40 atoms, 42 k-points, light settings) to 4.7 min (40 atoms, 128 k-points, spin-polarised) on 16 vCPUs, summing to 80 min.", "r²SCAN+U single point (40 atoms, 128 k-points, spin-polarised): 5 s on one H100 GPU.", "r²SCAN+U relaxation, 4 runs (spin-polarised): from 5 s (40 atoms, 42 k-points, 3 steps) to 42 s (80 atoms, 30 k-points, 16 steps) on one H100 GPU, summing to 66 s.", "r²SCAN+U relaxation, 7 runs (spin-polarised): from 60 s (40 atoms, 42 k-points, 6 steps) to 6.6 min (40 atoms, 42 k-points, 14 steps) on 16 vCPUs, summing to 22 min.", "r²SCAN+U single point with band energies (40 atoms, 128 k-points, bands at 105 k-points, spin-polarised): 8 s on one H100 GPU.", "r²SCAN+U single point with band energies (40 atoms, 128 k-points, bands at 35 k-points, spin-polarised): 63 s on 16 vCPUs (AMD EPYC).", "Together these used 36 vCPU-hours and 83 s of an H100."]}}